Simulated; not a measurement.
{"formula": "Y2RhIr4B4", "space_group": "Fmmm", "property": "plasma frequency and Fermi velocity", "method": {"name": "r²SCAN", "program": "The DFT code and BoltzTraP2 26.3.1", "known_error": "In our tests on 28 metals, its plasma frequencies missed the measured ones by 13% in the median and were mostly too high, most of all in the magnets Fe and FeSn, at 1.7 and 2.6 times the measured."}, "notes": ["BoltzTraP2 interpolated the bands from 240 irreducible k-points. The sums over the Fermi surface are at 300 K, without spin–orbit coupling. The plasma frequency is Drude's, unscreened. All electrons are taken to have one mean free path λ, which isn't calculated. Correlations that make electrons heavier are left out."], "structure": {"cell": {"a": 5.483, "b": 9.688, "c": 11.351}, "sites": [["Y", "8i", 0, 0, 0.3595], ["Rh", "4a", 0, 0, 0], ["Ir", "8e", 0.25, 0.25, 0], ["Ir", "8f", 0.25, 0.25, 0.25], ["B", "16m", 0, 0.1563, 0.1327]], "relaxed_in": "r²SCAN", "starting_structure": "a calculated one from the Open Quantum Materials Database"}, "values": {"plasma_frequency_eV": 3.05, "rms_fermi_velocity_1e5_m_per_s": 4.02, "resistivity_times_mean_free_path_1e-16_ohm_m2": 23.0, "lowest_plasma_frequency_eV": 2.41, "highest_plasma_frequency_eV": 3.8, "resistivity_times_mean_free_path_along_best_axis_1e-16_ohm_m2": 16.0, "resistivity_times_mean_free_path_along_worst_axis_1e-16_ohm_m2": 35.4}, "ground_state": {"method": "r²SCAN", "program": "dft", "energy_above_hull_meV_per_atom": 20, "magnetic_order": "none"}, "notes_on_the_results": {"notes": ["The plasma frequency is 3.80 eV along b, 2.78 along c and 2.41 along a, with a root mean square of 3.05. On their own k-mesh, these sums have 0.30 states per eV and atom at the Fermi level.", "The resistivity times λ is 16.0 × 10⁻¹⁶ Ω m² along b, 25.3 along c and 35.4 along a, with a harmonic mean of 23.0."]}, "run_times": {"this_property": ["r²SCAN single point with band energies, 3 runs (11 atoms, 7×7×7 k-mesh): from 7 s (bands at 99 k-points) to 12 s (bands at 320 k-points) on 16 vCPUs (AMD EPYC), summing to 28 s.", "BoltzTraP2, band interpolation and Boltzmann transport, 2 runs (11 atoms, 4 bands): 5 s (240 irreducible k-points) and 6 s (99 irreducible k-points) on 4 vCPUs (AMD EPYC).", "Together these used 8.2 vCPU-minutes."]}}